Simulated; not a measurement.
{"formula": "La3NiCu3", "space_group": "C2/m", "property": "relaxed structure and formation energy", "method": {"name": "r²SCAN", "program": "dft", "known_error": "On alloys and other crystals with few anions or none in our tests, it missed measured formation enthalpies by 0.05 eV per atom and volumes by 1.5% on average. Its competing phases and elements may have used any of our builds. Put on one zero, their energies agreed within 0.13 meV per atom in nine of ten, but about one magnetic run in fifty ended in another state."}, "notes": ["A learned potential took the relaxation's first steps, and DFT finished it. No distortion of lower symmetry was looked for, except any that an order of spins or orbitals brings, so the crystal may be unstable against one.", "The hull is built from a list of measured and predicted phases of these elements, in the same method. Most of those were relaxed by a learned potential and then loosely by DFT, which in a few left the potential's cell as it was.", "In our tests the cohesive energies of 22 transition metals missed by 0.4 eV per atom on average, and a compound carries its elements' errors in proportion.", "The states at the Fermi level are averaged over about 0.1 eV.", "A label such as La1 counts that element's sites, in the structure's order.", "The formation energy is relative to double hcp La, ferromagnetic fcc Ni and fcc Cu.", "Our list of phases has no other structure of this formula, so none was compared."], "values": {"formation_energy_eV_per_atom": -0.196, "energy_above_hull_meV_per_atom": 12, "cohesive_energy_eV_per_atom": 4.21, "band_gap_eV": 0.0, "states_at_fermi_level_per_eV_per_atom": 0.59, "unenhanced_sommerfeld_coefficient_mJ_per_K2_per_mol_of_atoms": 1.39, "density_g_per_cm3": 6.95, "volume_Å3_per_atom": 22.73, "magnetic_order": "none", "dimensions_of_bonding": 3, "is_polar": false, "nearest_neighbours_Å": {"Ni–Cu": 2.45, "Cu–Cu": 2.47, "La–Ni": 2.91, "La–Cu": 2.97}, "neighbours": {"La1": "4 Ni (2 at 2.95, 1 at 3.29 and 1 at 3.34 Å), 7 Cu at 3.07 to 3.27 Å and 1 La at 3.74 Å", "La2": "7 Cu at 2.97 to 3.19 Å and 8 La at 3.80 to 4.01 Å", "La3": "2 Ni at 2.91 Å, 6 Cu at 2.98 to 3.22 Å and 8 La at 3.74 to 4.08 Å", "Ni": "3 Cu (2 at 2.45 and 1 at 2.52 Å) and 6 La at 2.91 to 3.34 Å", "Cu1": "2 Ni at 2.45 Å, 1 Cu at 2.47 Å and 6 La at 3.05 to 3.12 Å", "Cu2": "2 Cu at 2.66 Å (120° apart) and 7 La at 2.97 to 3.22 Å", "Cu3": "1 Ni at 2.52 Å, 1 Cu at 2.66 Å and 7 La at 2.98 to 3.27 Å"}, "lowest_mixture_of_other_formulas": [{"formula": "LaCu2", "space_group": "P6/mmm", "share_of_atoms": 0.643, "formation_energy_eV_per_atom": -0.195, "structure_is_from": "the Materials Project"}, {"formula": "LaNi", "space_group": "Cmcm", "share_of_atoms": 0.179, "formation_energy_eV_per_atom": -0.264, "structure_is_from": "the Materials Project"}, {"formula": "La7Ni3", "space_group": "P6_3mc", "share_of_atoms": 0.179, "formation_energy_eV_per_atom": -0.2, "structure_is_from": "the Materials Project"}], "energy_above_that_mixture_meV_per_atom": 12}, "structure": {"cell": {"a": 10.739, "b": 4.011, "c": 15.708, "beta": 109.81}, "sites": [["La", "4i", 0.0848, 0, 0.404], ["La", "4i", 0.1023, 0, 0.9222], ["La", "4i", 0.2635, 0, 0.2368], ["Ni", "4i", 0.2346, 0, 0.6282], ["Cu", "4i", 0.3878, 0, 0.4429], ["Cu", "4i", 0.3985, 0, 0.9224], ["Cu", "4i", 0.4425, 0, 0.7654]], "relaxed_in": "r²SCAN", "before_relaxation": {"source": "a calculated one from the Alexandria database", "space_group": "C2/m", "cell": {"a": 10.761, "b": 4.039, "c": 15.69, "beta": 109.56}, "sites": [["La", "4i", 0.0833, 0, 0.4036], ["La", "4i", 0.1055, 0, 0.923], ["La", "4i", 0.2628, 0, 0.2357], ["Ni", "4i", 0.2364, 0, 0.6289], ["Cu", "4i", 0.3872, 0, 0.443], ["Cu", "4i", 0.3988, 0, 0.9225], ["Cu", "4i", 0.4457, 0, 0.7659]]}}, "notes_on_the_results": {"notes": ["The relaxed crystal is itself among the listed phases, one from Alexandria.", "No lower state came from starting with parallel spins."]}, "run_times": {"relaxation_and_ground_state": ["The learned potential PET-OMat, first guess at the structure, which DFT may not use (14 atoms): 11 s on 4 vCPUs (AMD EPYC).", "r²SCAN single point, 2 runs (14 atoms): 22 s (120 k-points, light settings) and 62 s (36 k-points, spin-polarised) on 4 vCPUs (AMD EPYC).", "r²SCAN single point, 3 runs (14 atoms): from 18 s to 26 s (both of those: 120 k-points, spin-polarised, light settings) on 16 vCPUs (AMD EPYC), summing to 68 s.", "r²SCAN relaxation (14 atoms, 120 k-points, 6 steps): 26 s on 16 vCPUs (AMD EPYC).", "r²SCAN single point with band energies (14 atoms, 144 k-points, bands at 236 k-points): 47 s on 16 vCPUs (AMD EPYC).", "Together these used 44 vCPU-minutes."]}}